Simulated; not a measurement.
{"formula": "Mn2ZnAs2", "space_group": "C2", "property": "relaxed structure and ground state", "method": {"name": "MS2", "program": "VASP 6.6.1", "in_general": "The crystal is relaxed with density functional theory in VASP, a plane-wave PAW code, using MS2, a meta-GGA functional, with spin. DFT starts from a learned potential's guess (PET-MAD or PET-OMat) where that lies near the starting structure, and from the starting structure too where the guess goes far. A few collinear magnetic orders are tried wherever a moment survives, and the relaxation keeps the starting symmetry unless such an order lowers it. All this is at 0 K, for perfectly ordered crystals, without zero-point energy, spin–orbit coupling, a Hubbard U or long-range dispersion forces. VASP gives the energies, forces and stresses, and our own optimiser moves the atoms and the cell, with the stress corrected for the finite cutoff. In our tests, runs on one structure settled in states up to 0.17 eV per atom apart, and volumes were up to 8% too small.", "caveats": ["This follows a structure of 1991, with all the Zn in octahedra. The real crystal may have Zn and Mn mixed."]}, "structure": {"cell": {"a": 6.488, "b": 4.335, "c": 6.745, "beta": 101.56}, "sites": [["Mn", "4c", 0.1633, 0, 0.3792], ["Zn", "2a", 0, 0.1895, 0], ["As", "4c", 0.2305, 0.0116, 0.7615]], "relaxed_in": "MS2", "starting_structure": "a calculated one from the Materials Project", "before_relaxation": {"space_group": "P-3m1", "cell": {"a": 3.958, "c": 6.418}, "sites": [["Mn", "2d", "1/3", "2/3", 0.3775], ["Zn", "1a", 0, 0, 0], ["As", "2d", "1/3", "2/3", 0.7563]]}}, "values": {"volume_Å3_per_atom": 18.59, "density_g_per_cm3": 5.81, "formation_energy_eV_per_atom": -0.129, "band_gap_eV": 0.28, "least_direct_gap_eV": 0.38, "magnetic_order": "antiferromagnetic", "net_spin_moment_μB_per_formula_unit": 0.0, "largest_atomic_spin_moment_μB": 3.7}, "notes_on_the_results": {"notes": ["Relaxed Mn₂ZnAs₂: space group C2, 5 atoms in the primitive cell, 18.59 Å³ per atom, 5.81 g/cm³", "The crystal began in space group P-3m1 with 5 atoms in the primitive cell, and lost some of that symmetry.", "Neighbours: Mn has 4 As at 2.47 to 2.56 Å, 1 Zn at 2.69 Å and 3 Mn (2 at 2.81 and 1 at 2.92 Å) [MnAs₄ tetrahedron, angles 100 to 119°]. Zn has 4 As (2 at 2.53 and 2 at 2.54 Å) and 2 Mn at 2.69 Å [ZnAs₄, with angles of 99, 101, 113 and 144°]. As has 4 Mn at 2.47 to 2.56 Å and 2 Zn at 2.53 and 2.54 Å. The shortest Zn–Zn distance is 3.90 Å.", "Formation energy: −0.129 eV per atom, from antiferromagnetic distorted δ-Mn (space group I4/mmm, not its usual form), hcp Zn (space group P6_3/mmc) and grey As (space group R-3m).", "Magnetism: antiferromagnetic, with no net moment. Spins are opposed in all of the Mn–Mn pairs at 2.81 Å and in none at 2.92 Å. The moments within atomic spheres, whose radii are about 0.4 of each atom's shortest bond and so grow with it, are Mn ±3.70 μB.", "This is the lowest state found from 19 collinear starts. On one structure from earlier in the search, far from the final one, rougher runs with fewer k-points give the states these energies in meV per Mn, by the share of Mn–Mn pairs that are opposed: this order (2/3 at 2.89 Å, none at 5.02 Å and 1/3 at 5.45 Å), −337; all at 2.89 Å, all at 5.02 Å and all at 5.45 Å, −335; 2/3 at 2.89 Å, 1/3 at 5.02 Å and 1/3 at 5.45 Å, −330; 1/3 at 2.89 Å, all at 5.02 Å and 1/3 at 5.45 Å, −197; parallel, 0. With each relaxed and with the full k-points, this state lies 286 meV per Mn below parallel spins. The list leaves out further states, from −309 up. In the list, the states at −335, −197 and 0 are metals.", "A start with parallel spins that is relaxed from this order's structure ends 215 meV per Mn above it. So the larger difference holds a change of structure, and isn't counted as a coupling of the spins.", "Band gap (MS2): 0.28 eV, indirect. The least direct gap is 0.38 eV. That is in the zone of the magnetic cell, which is twice as large as the crystal's primitive cell and folds its bands."]}, "run_times": {"this_calculation": ["The learned potential PET-OMat, first guess at the structure, which DFT may not use (5 atoms): 8 s on 4 vCPUs (AMD EPYC).", "VASP, MS2 single point, 8 runs (spin-polarised, light settings): from 88 s (5 atoms, 75 k-points) to 16 min (10 atoms, 192 k-points) on 4 vCPUs (AMD EPYC), summing to 61 min.", "VASP, MS2 single point, 27 runs (spin-polarised): from 3.6 min (5 atoms, 700 k-points) to 2.2 h (10 atoms, 288 k-points) on 16 vCPUs, summing to 11 h.", "VASP, MS2 single point (20 atoms, 135 k-points, spin-polarised): 40 min on 32 vCPUs (AMD EPYC).", "The learned potential PET-OMat, finite-difference Hessian to precondition DFT's relaxation, 31 runs: from 8 s (5 atoms) to 16 s (10 atoms) on 4 vCPUs, summing to 5.7 min.", "VASP, MS2 relaxation, 17 runs (spin-polarised): from 6.7 min (5 atoms, 288 k-points, 4 steps) to 5.6 h (10 atoms, 128 k-points, 16 steps) on 16 vCPUs, summing to 23 h.", "VASP, MS2 relaxation, 13 runs (spin-polarised): from 16 min (5 atoms, 500 k-points, 3 steps) to 2.8 h (20 atoms, 72 k-points, 14 steps) on 32 vCPUs, summing to 17 h.", "VASP, MS2 relaxation, unfinished (20 atoms, 30 k-points, spin-polarised): 10 h on 32 vCPUs (Intel Xeon).", "VASP, MS2 relaxation, unconverged, 2 runs (spin-polarised, 26 steps): 2.4 h (5 atoms, 256 k-points) and 3.1 h (10 atoms, 54 k-points) on 16 vCPUs (AMD EPYC).", "VASP, MS2 relaxation, unconverged (10 atoms, 108 k-points, spin-polarised, 26 steps): 2.0 h on 32 vCPUs (AMD EPYC).", "VASP, MS2 single point with band energies (10 atoms, 112 k-points, bands at 447 k-points, spin-polarised): 49 min on 32 vCPUs (AMD EPYC).", "Together these used 1621 vCPU-hours."]}}